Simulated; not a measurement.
{"formula": "La2Au5Ge3", "space_group": "Ibam", "property": "electric field gradients and quadrupole couplings", "method": {"name": "r²SCAN", "program": "dft", "known_error": "These runs use's own PAW data, which differ from the ground state's."}, "notes": ["The gradients are for atoms at rest. Vzz is the tensor's principal value of largest size. A coupling is the size of eQVzz/h, for the isotope's tabulated quadrupole moment Q (Stone, IAEA, INDC(NDS)-0833, 2021). A site's number counts its element's sites in the structure's order.", "Spin–orbit coupling is left out, which can move the gradients at and beside Au. In our tests it moved some heavy elements' by next to nothing, and Bi's in Bi₂Se₃ by over half."], "caution": "Some of these results are doubtful; see the notes after them.", "structure": {"cell": {"a": 10.377, "b": 12.899, "c": 6.359}, "sites": [["La", "8j", 0.2426, 0.3713, 0], ["Au", "4a", 0, 0, 0.25], ["Au", "8g", 0, 0.2334, 0.25], ["Au", "8j", 0.1242, 0.6195, 0], ["Ge", "4b", 0.5, 0, 0.25], ["Ge", "8j", 0.1373, 0.1202, 0]], "relaxed_in": "r²SCAN", "starting_structure": "a calculated one from the Alexandria database"}, "values": {"sites": {"La": {"Vzz_1e21_V_per_m2": 1.12, "asymmetry": 0.54, "isotope": "139La", "quadrupole_coupling_size_MHz": 5.57, "highest_NQR_line_MHz": 1.16}, "Au1": {"Vzz_1e21_V_per_m2": -7.13, "asymmetry": 0.94, "Vzz_axis": "along a", "isotope": "197Au", "quadrupole_coupling_size_MHz": 94.3, "highest_NQR_line_MHz": 53.6}, "Au2": {"Vzz_1e21_V_per_m2": 2.72, "asymmetry": 0.96, "Vzz_axis": "at 87° to its shortest bond (to Ge)", "isotope": "197Au", "quadrupole_coupling_size_MHz": 36.0, "highest_NQR_line_MHz": 20.6}, "Au3": {"Vzz_1e21_V_per_m2": 3.7, "asymmetry": 0.6, "Vzz_axis": "along c", "isotope": "197Au", "quadrupole_coupling_size_MHz": 49.0, "highest_NQR_line_MHz": 25.9}, "Ge1": {"Vzz_1e21_V_per_m2": -7.55, "asymmetry": 0.73, "isotope": "73Ge", "quadrupole_coupling_size_MHz": 35.8, "highest_NQR_line_MHz": 5.7}, "Ge2": {"Vzz_1e21_V_per_m2": -1.48, "asymmetry": 0.99, "isotope": "73Ge", "quadrupole_coupling_size_MHz": 7.03, "highest_NQR_line_MHz": 1.07}}}, "ground_state": {"method": "r²SCAN", "program": "dft", "energy_above_hull_meV_per_atom": 6, "magnetic_order": "none"}, "notes_on_the_results": {"notes": ["At Au2, a coarser mesh of k-points changes the gradient by 6%.", "By Löwdin's projections in the DFT code, Au1's d orbitals hold 9.61 electrons, and dxy + dx²−y² − (dxz + dyz)/2 − dz² is +0.03, with z along the axis of Vzz; Au2's d orbitals hold 9.64 electrons, and dxy + dx²−y² − (dxz + dyz)/2 − dz² is −0.03, with z along the axis of Vzz; Au3's d orbitals hold 9.55 electrons, and dxy + dx²−y² − (dxz + dyz)/2 − dz² is −0.01, with z along the axis of Vzz. These counts move charge from anions to cations, so they compare only between sites with like neighbours, and to about 0.03 electron. A positive imbalance makes Vzz more positive, but uneven p orbitals, which aren't counted, often outweigh it.", "The gradient at Au1, Au2 and Au3 is less sure than the known error says. Those of linear gold(I) were 11 to 38% too small, and those of square-planar gold(III) up to 1.9 mm/s off, most of all where the measured one is near zero.", "At La, Ge1 and Ge2, a coarser mesh of k-points may change the gradient by up to a quarter, or by 0.04 × 10²¹ V/m² where it is small.", "Where the asymmetry is near 1, Vzz's sign and axis say little."]}, "run_times": {"this_property": ["r²SCAN single point with electric field gradients (20 atoms, 540 k-points): 2.1 min on 16 vCPUs (Intel Xeon).", "r²SCAN single point with electric field gradients on a coarser k-mesh as a check (20 atoms, 256 k-points): 73 s on 4 vCPUs (AMD EPYC).", "r²SCAN single point (20 atoms, 256 k-points): 53 s on 16 vCPUs (Intel Xeon).", "Together these used 52 vCPU-minutes."]}}